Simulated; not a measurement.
{"formula": "ZrTe", "space_group": "P-6m2", "property": "dilute substitutional solute", "of": {"solute": "Si"}, "method": {"name": "r²SCAN supercell, relaxed in a fixed cell and corrected for its strain", "program": "dft", "known_error": "In pure non-magnetic metals, plain r²SCAN missed 22 measured heats of solution by 0.13 eV on average and up to 0.5, 32 changes of volume by 0.6 Å³ and up to 3.8, with transition metals' the worst, and 18 bindings with a vacancy by 0.07 eV and up to 0.2, and all three heats at saturation were 0.3 to 0.7 eV too high; no compound was checked."}, "notes": ["One atom of Si took the place of one of Te or Zr in a supercell of 54 atoms that repeats every 11.4 Å, and the atoms were relaxed in the fixed cell. Each of two unlike sites was calculated.", "The values leave out spin–orbit coupling."], "caution": "Some of these results are doubtful; see the notes after them.", "structure": {"cell": {"a": 3.806, "c": 3.869}, "sites": [["Zr", "1a", 0, 0, 0], ["Te", "1d", "1/3", "2/3", 0.5]], "relaxed_in": "r²SCAN", "starting_structure": "a measured one from the Crystallography Open Database"}, "values": {"replaces": "Te", "heat_of_solution_from_its_element_eV": -0.64, "chemical_potential_of_the_replaced_atom_for_that_heat_from_its_element_eV": -1.75, "heat_of_solution_at_saturation_eV": 0.98, "change_of_volume_Å3_per_solute_atom": -6.9}, "ground_state": {"method": "r²SCAN", "program": "dft", "energy_above_hull_meV_per_atom": 0, "magnetic_order": "none"}, "notes_on_the_results": {"notes": ["Its heat of solution on Te is −0.64 eV, counted from Si (space group Fd-3m), so dissolving it gives off heat. That is for the growth of the host that favours the solute most, with a chemical potential, counted from the element at 0 K, of −1.75 eV for Te, in equilibrium with solid Zr₅Te₄ from the Materials Project. The heat would be 2.89 eV on Zr, in the growth that favours each. So those differences needn't be site preferences. The Si prefers the site of Te to that of Zr by 3.94 eV where the host is grown poorest in Te, and the site of Te to that of Zr by 3.13 eV where it is poorest in Zr. At saturation the heat on Te is 0.98 eV, with chemical potentials, counted from the elements at 0 K, of −1.22 eV for Si and −1.34 eV for Te, in equilibrium with solid ZrSi from the Materials Project. The higher the heat at saturation, the less dissolves.", "With the Si on Te, relaxing moves the nearest atoms: 6 Zr by 0.14 Å inwards. The Si stays on the site, and as nearest neighbours has 6 Zr at 2.79 Å. By the cell's stress and the host's bulk modulus, each atom of Si would shrink the crystal by 6.9 Å³, or 28% of a mean atom's volume. This state has no moments, and no run started with one on the solute.", "On Zr the Si would change the volume by +7.2 Å³, ends 0.91 Å off the site, and has 4 Te at 2.76 Å and 2 Zr at 3.06 Å.", "No site between the atoms was calculated. Each cell was relaxed again after the Si had been pushed 0.3 Å off its place, so that no symmetry could hold it. That lowered the cell's energy by 0.33 eV for the lone Si on Zr, and the results above are for that form. A lower form may still have been missed. Zero-point motion and the entropy of vibrations are left out.", "Only the neutral solute was calculated. The host's bands only touch or overlap slightly, so the real crystal may have a gap, and a charged solute may then cost less.", "The remaining notes are on the crystal's structure and ground state.", "The ground state's bands, in r²SCAN, touch or overlap only slightly, and that functional can close a real gap."]}, "run_times": {"this_property": ["Choice of a supercell: 4 s on 16 vCPUs (AMD EPYC).", "r²SCAN single point, 3 runs (2 atoms, 15×15×15 k-mesh): 7 to 9 s each on 4 vCPUs (AMD EPYC), summing to 25 s.", "r²SCAN single point, 6 runs (54 atoms): from 51 s (5×5×5 k-mesh) to 8.9 min (5×5×5 k-mesh, spin-polarised) on 16 vCPUs (AMD EPYC), summing to 18 min.", "r²SCAN relaxation in a fixed cell, 8 runs (54 atoms, 3×3×3 k-mesh): from 36 s (4 steps) to 3.7 min (spin-polarised, 4 steps) on 16 vCPUs (AMD EPYC), summing to 11 min.", "Together these used 7.9 vCPU-hours.", "Its runs, timed or not, include those on the perfect crystal, but not any shared ones behind its elements' energies and its competing phases."]}}